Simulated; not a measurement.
{"formula": "CrNiSi", "space_group": "Pnma", "property": "magnetic moments under pressure", "method": {"name": "r²SCAN, from cells of slightly less and more volume with the shape and atoms relaxed, at 0 K", "program": "dft", "known_error": "In our tests of r²SCAN on three strongly magnetic metals, the net moment's fall with pressure was within 12% of the measured one in two of them, but three times too small in YFe₂, and in 29 crystals whose d ln m/d ln V was 1 or more, another meta-GGA found no magnetic order in half, and typically differed by a factor of two in the rest."}, "notes": ["r²SCAN can give V, Cr or Mn moments that are too large, or that the real metal lacks, and may then make it far too soft. In one test, on ten metals in which a third or more of the atoms were of those elements and had at least 1 μB, three bulk moduli were 24 to 43% below the measured ones, and the rest within 18%.", "The remaining notes are on the crystal's structure and ground state.", "r²SCAN can give a metal moments that are too large, or that the real one lacks, and can choose the wrong order.", "r²SCAN's large moments on Cr made several metals' volumes over 5% too large in our tests."], "caution": "The crystal's structure or ground state is in some doubt; see the notes after the results.", "structure": {"cell": {"a": 5.879, "b": 3.684, "c": 6.808}, "sites": [["Cr", "4c", 0.0178, 0.25, 0.1774], ["Ni", "4c", 0.1541, 0.25, 0.5624], ["Si", "4c", 0.2741, 0.25, 0.8769]], "relaxed_in": "r²SCAN", "starting_structure": "a calculated one from the Materials Project"}, "values": {"log_moment_slope_with_log_volume": 0.98, "hydrostatic_bulk_modulus_GPa": 154}, "ground_state": {"method": "r²SCAN", "program": "dft", "energy_above_hull_meV_per_atom": 0, "magnetic_order": "antiferromagnetic"}, "notes_on_the_results": {"notes": ["With 2% less and more volume (steps of 0.02 in ln V), and the shape and atoms relaxed, in the same magnetic order, the pressure changes by +3.21 and −2.93 GPa, which is a bulk modulus of 154 GPa. Each 1% of volume changes a by 0.45%, b by 0.29% and c by 0.25%.", "The integral of the spin density's size, which is 1.21 μB per atom, changes by −2.01% when squeezed and by +1.91% when stretched, so d ln m/d ln V is 0.98.", "The remaining notes are on the crystal's structure and ground state.", "In its magnetic order, a distortion shifts atoms by up to 0.02 Å, which is averaged out in the structure that is given."]}, "run_times": {"this_property": ["r²SCAN relaxation in a fixed cell, 7 runs (24 atoms, 294 k-points, spin-polarised): from 61 s (1 step) to 3.0 min (6 steps) on 16 vCPUs (AMD EPYC), summing to 15 min."]}}